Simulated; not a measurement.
{"material": "amorphous SiO₂/largely crystalline HfO₂ with an oxide layer of 75% Mg and 25% Y", "family": "dipole layers between amorphous silica and largely crystalline hafnia", "design": {"dopant": "Mg", "codopant": "Y", "share": 25}, "added_cations_1e14_per_cm2": {"Mg": 5.44, "Y": 1.81}, "method": "Learned potentials made this structure. NEP89 quenched the two films, and PET-MAD relaxed them, and then, with every mass set to 25 u, melted the middle of the stack at 5000 K, held it at 3200 K for 4.5 ps, cooled it to 1400 K in 9 ps and then to 100 K, and relaxed it. r²SCAN at 500 eV (PAW, Γ point, dipole correction) then relaxed it for up to 12 steps, towards 0.12 eV/Å. Atoms tagged 0 stayed where the potentials put them, and those tagged 2 moved as one body. The undoped stacks' and crystalline oxides' values were calculated beforehand in the DFT code, with the same PAW files. A threshold shift is the vacuum step of a blank, which is the same stack with a layer of HfO₂, less this stack's.", "check_against_measurements": "This method missed its check: for six elements, differences between mean shifts were 0.32 V off, where 0.25 was allowed and predicting no change gives 0.44. That supports a large change's direction, and not its size. The other quantities are unchecked. Measured with Y alone, in other stacks: −0.14 V for 0.1 nm of its oxide, and −0.22 V for 0.7 nm (Zheng et al., IEEE Transactions on Electron Devices, 2022).", "limits": "There is no silicon channel, gate metal or fixed charge, and the layer was put at the interface by hand. The potentials have no explicit long-range electrostatics. PET-MAD's energies favour large dipoles more than r²SCAN's do, so it probably exaggerates differences between layers. The slab's free faces can set its gap. The melt's height is fixed by an assumed volume for each oxide, which the added thickness mostly repeats.", "note": "This is one small glass. Its step scatters from glass to glass by 0.6 to 1.2 V, depending on the layer, so only the mean of many is a prediction. A state's shares are as the DFT code divides it among the atoms, and another division would give other shares.", "zero_of_the_shifts": "The blank only adds HfO₂ to HfO₂, which should shift nothing, yet its vacuum step lies 0.26 ± 0.05 V from that of the stack with no layer, for an unknown cause. So the zero of these shifts is unsure by about that much, and those from the blank were mostly more negative than the measured ones.", "threshold_shift_of_all_cells_V": {"mean": -0.3, "standard_error": 0.068, "cells": 128, "mean_from_the_stack_with_no_layer": -0.035}, "r2SCAN": {"vacuum_step_hafnia_less_silica_eV": -1.303, "slab_gap_eV": 3.951, "highest_filled_state_shares": {"O": 0.93, "Si": 0.01, "Hf": 0.0, "Mg": 0.05, "Y": 0.0}, "lowest_empty_state_shares": {"O": 0.41, "Si": 0.0, "Hf": 0.57, "Mg": 0.0, "Y": 0.01}, "threshold_shift_V": 0.387, "largest_force_left_eV_per_angstrom": 0.094, "dopants": {"Mg": {"effective_coordination_number": 3.74, "oxygen_bond_angstrom": 1.999, "share_of_its_oxygens_on_Si": 0.56, "share_of_its_oxygens_on_Hf": 0.44}, "Y": {"effective_coordination_number": 5.07, "oxygen_bond_angstrom": 2.271, "share_of_its_oxygens_on_Si": 0.5, "share_of_its_oxygens_on_Hf": 0.4}}, "Si_O_Si_bridges": 43, "oxygens_on_one_Si": 10, "O_O_bonds": 0}, "structure_from_the_learned_potentials": {"cell_angstrom": [10.5, 10.5, 29.0], "elements": "O O O O O O O O O O Si O O Si O Si O Si Si Si O O Si O Si Si O O O O O O O O O Si Si Si Si O O O O Si Si Si Si O O O O O O Si O Si Si Si O Si Si O O O Si O O O O O O O O O Hf O O Hf O O O O Hf Hf O Hf Hf O O O O O O O Hf Hf Hf O O O Hf O O O O Hf O O O O O Hf Hf O O O O Hf O O O Hf Hf O O Hf Hf O O O Hf O Hf O O Hf Hf O Hf O Hf O O O Mg O Mg Y Y Mg O O O Mg O Mg O O O Mg O", "tags": "11111101011001100110110011000111111010000000110010101101010001010100000021221212222211112112111112211221111222121222221121212211222221111121221111111111111111111", "positions_angstrom": [[1.872, 6.424, 12.498], [7.323, 0.595, 12.734], [9.207, 10.043, 11.036], [1.188, 0.496, 10.382], [10.088, 5.443, 11.363], [0.745, 4.339, 13.426], [4.453, 9.65, 7.057], [9.573, 9.995, 13.642], [8.537, 1.467, 6.608], [8.221, 7.083, 10.562], [3.484, 6.006, 12.416], [7.376, 3.233, 5.295], [0.946, 4.693, 7.297], [3.738, 2.832, 12.89], [5.658, 0.121, 10.85], [6.876, 3.673, 9.218], [5.668, 2.308, 6.82], [5.712, 0.588, 12.42], [1.456, 2.098, 10.657], [7.638, 4.477, 6.336], [7.718, 4.486, 10.37], [6.963, 2.122, 9.715], [7.037, 1.801, 6.08], [3.736, 7.984, 9.116], [10.398, 2.929, 13.073], [10.297, 10.272, 9.868], [4.227, 7.091, 6.709], [0.634, 2.072, 6.888], [2.06, 8.692, 7.19], [7.632, 8.533, 12.626], [4.273, 6.93, 13.503], [3.945, 6.122, 10.85], [8.817, 3.085, 13.337], [0.156, 2.605, 11.497], [9.941, 6.536, 13.788], [10.15, 5.696, 7.321], [9.121, 6.136, 15.214], [1.544, 3.213, 7.626], [5.978, 0.838, 9.467], [6.539, 0.26, 5.703], [0.088, 8.867, 9.022], [5.784, 6.479, 8.686], [7.687, 3.846, 7.834], [4.573, 2.698, 7.946], [7.098, 7.326, 11.712], [4.825, 7.084, 9.894], [0.469, 8.68, 7.44], [9.09, 5.178, 6.195], [5.792, 7.868, 10.907], [5.279, 3.87, 8.861], [5.262, 2.224, 12.475], [10.352, 9.984, 6.665], [2.73, 2.287, 11.684], [8.466, 9.93, 12.514], [9.738, 0.863, 8.795], [0.397, 5.771, 12.733], [5.798, 6.813, 7.078], [8.913, 5.68, 10.28], [4.536, 1.378, 8.902], [9.944, 0.983, 7.195], [3.575, 8.362, 7.527], [10.031, 7.017, 16.264], [6.461, 5.6, 6.249], [0.728, 2.045, 14.128], [6.073, 9.755, 6.92], [3.789, 4.453, 12.734], [9.519, 5.755, 8.814], [6.605, 8.215, 6.768], [3.15, 3.108, 7.285], [6.627, 10.364, 8.336], [1.504, 2.949, 9.214], [10.481, 7.232, 6.923], [4.672, 1.324, 21.888], [7.584, 6.505, 15.319], [1.17, 8.045, 23.277], [1.168, 9.299, 21.694], [4.783, 10.211, 13.344], [6.419, 5.46, 22.177], [6.563, 2.734, 19.355], [1.172, 6.573, 21.889], [6.418, 4.086, 23.647], [8.166, 9.301, 21.694], [9.92, 5.462, 22.177], [4.672, 2.793, 23.279], [4.603, 10.451, 18.031], [1.147, 3.832, 19.516], [10.035, 1.132, 18.15], [1.415, 2.512, 17.777], [8.169, 6.576, 21.887], [2.98, 7.915, 19.766], [2.925, 2.652, 19.855], [1.173, 4.048, 21.697], [6.392, 7.918, 19.901], [6.382, 10.445, 20.003], [3.066, 6.431, 18.155], [1.23, 9.019, 19.553], [2.939, 1.229, 18.432], [2.922, 1.646, 23.705], [2.92, 4.087, 23.655], [0.828, 5.031, 17.98], [8.179, 3.991, 19.635], [9.915, 1.647, 23.704], [2.922, 6.897, 23.705], [6.4, 5.209, 20.056], [9.716, 1.552, 16.288], [6.459, 6.56, 18.425], [9.523, 4.568, 15.608], [6.419, 9.337, 23.652], [8.17, 1.329, 21.878], [4.67, 6.576, 21.886], [2.902, 10.45, 20.032], [9.918, 0.211, 22.178], [4.678, 3.81, 19.473], [6.419, 6.895, 23.704], [9.92, 6.897, 23.703], [4.676, 9.3, 21.692], [4.667, 4.048, 21.696], [2.92, 0.211, 22.177], [4.743, 7.658, 17.93], [8.151, 5.257, 18.12], [1.169, 1.324, 21.894], [4.683, 9.046, 19.56], [4.672, 8.045, 23.277], [8.164, 0.206, 18.164], [2.92, 9.338, 23.646], [8.17, 2.795, 23.273], [6.291, 1.169, 18.079], [9.773, 2.74, 19.336], [8.17, 4.053, 21.691], [6.424, 1.644, 23.702], [8.169, 8.046, 23.278], [9.918, 4.089, 23.648], [6.422, 0.208, 22.176], [2.885, 5.163, 19.836], [9.962, 7.964, 19.753], [9.872, 6.577, 18.284], [8.163, 9.19, 19.578], [2.501, 5.872, 16.244], [1.17, 2.797, 23.281], [6.395, 4.002, 14.543], [2.921, 5.459, 22.182], [9.915, 9.338, 23.649], [9.93, 5.204, 20.076], [1.297, 7.646, 17.968], [7.101, 3.882, 12.702], [6.84, 5.935, 12.489], [8.172, 2.984, 15.318], [1.17, 3.997, 15.917], [0.469, 0.134, 14.991], [1.406, 7.516, 15.908], [9.979, 10.448, 20.006], [4.817, 5.169, 18.027], [8.09, 7.788, 18.083], [5.188, 2.858, 15.542], [4.474, 2.477, 17.807], [3.685, 8.812, 13.966], [1.23, 10.437, 17.97], [6.75, 1.944, 16.359], [2.036, 9.063, 14.959], [6.057, 5.939, 14.286], [3.522, 2.58, 14.475]]}, "structure_after_r2SCAN": {"cell_angstrom": [10.5, 10.5, 29.0], "elements": "O O O O O O O O O O Si O O Si O Si O Si Si Si O O Si O Si Si O O O O O O O O O Si Si Si Si O O O O Si Si Si Si O O O O O O Si O Si Si Si O Si Si O O O Si O O O O O O O O O Hf O O Hf O O O O Hf Hf O Hf Hf O O O O O O O Hf Hf Hf O O O Hf O O O O Hf O O O O O Hf Hf O O O O Hf O O O Hf Hf O O Hf Hf O O O Hf O Hf O O Hf Hf O Hf O Hf O O O Mg O Mg Y Y Mg O O O Mg O Mg O O O Mg O", "tags": "11111101011001100110110011000111111010000000110010101101010001010100000021221212222211112112111112211221111222121222221121212211222221111121221111111111111111111", "positions_angstrom": [[1.836, 6.441, 12.484], [7.354, 0.643, 12.693], [9.232, 10.042, 11.038], [1.226, 0.45, 10.349], [10.143, 5.401, 11.222], [0.756, 4.303, 13.256], [4.453, 9.65, 7.057], [9.558, 9.959, 13.636], [8.537, 1.467, 6.608], [8.229, 7.099, 10.569], [3.448, 6.0, 12.366], [7.376, 3.233, 5.295], [0.946, 4.693, 7.297], [3.717, 2.831, 12.828], [5.667, 0.115, 10.848], [6.876, 3.673, 9.218], [5.668, 2.308, 6.82], [5.744, 0.63, 12.398], [1.471, 2.058, 10.599], [7.638, 4.477, 6.336], [7.69, 4.512, 10.368], [6.962, 2.125, 9.718], [7.037, 1.801, 6.08], [3.736, 7.984, 9.116], [10.388, 2.902, 12.898], [10.304, 10.268, 9.857], [4.227, 7.091, 6.709], [0.634, 2.072, 6.888], [2.06, 8.692, 7.19], [7.586, 8.575, 12.605], [4.287, 6.926, 13.402], [3.901, 6.097, 10.798], [8.818, 3.069, 13.143], [0.126, 2.565, 11.341], [9.73, 6.418, 13.557], [10.15, 5.696, 7.321], [9.121, 6.004, 15.077], [1.544, 3.213, 7.626], [5.978, 0.838, 9.467], [6.539, 0.26, 5.703], [0.088, 8.867, 9.022], [5.784, 6.479, 8.686], [7.687, 3.846, 7.834], [4.573, 2.698, 7.946], [7.092, 7.344, 11.706], [4.812, 7.068, 9.883], [0.469, 8.68, 7.44], [9.09, 5.178, 6.195], [5.768, 7.846, 10.907], [5.279, 3.87, 8.861], [5.25, 2.249, 12.431], [10.352, 9.984, 6.665], [2.733, 2.264, 11.626], [8.463, 9.944, 12.497], [9.738, 0.863, 8.795], [0.361, 5.746, 12.618], [5.798, 6.813, 7.078], [8.894, 5.692, 10.257], [4.536, 1.378, 8.902], [9.944, 0.983, 7.195], [3.575, 8.362, 7.527], [10.196, 6.878, 15.944], [6.461, 5.6, 6.249], [0.766, 1.997, 13.89], [6.073, 9.755, 6.92], [3.738, 4.449, 12.676], [9.519, 5.755, 8.814], [6.605, 8.215, 6.768], [3.15, 3.108, 7.285], [6.627, 10.364, 8.336], [1.504, 2.949, 9.214], [10.481, 7.232, 6.923], [4.918, 1.252, 21.466], [7.569, 6.387, 15.444], [1.416, 7.973, 22.856], [1.413, 9.227, 21.273], [4.829, 10.284, 13.357], [6.665, 5.388, 21.755], [6.818, 2.651, 18.909], [1.418, 6.501, 21.468], [6.664, 4.014, 23.226], [8.412, 9.229, 21.273], [10.166, 5.39, 21.756], [4.918, 2.721, 22.857], [4.827, 10.361, 17.627], [1.408, 3.75, 19.13], [10.258, 1.088, 17.839], [1.629, 2.422, 17.424], [8.415, 6.504, 21.466], [3.238, 7.833, 19.322], [3.185, 2.567, 19.463], [1.419, 3.976, 21.276], [6.639, 7.824, 19.372], [6.612, 10.35, 19.602], [3.326, 6.349, 17.711], [1.478, 8.952, 19.136], [3.17, 1.154, 18.035], [3.168, 1.574, 23.283], [3.165, 4.015, 23.234], [1.092, 4.944, 17.602], [8.4, 3.911, 19.237], [10.161, 1.575, 23.283], [3.168, 6.825, 23.284], [6.634, 5.14, 19.601], [9.826, 1.605, 16.038], [6.766, 6.479, 17.829], [9.577, 4.455, 15.372], [6.665, 9.265, 23.231], [8.416, 1.257, 21.457], [4.916, 6.504, 21.464], [3.117, 10.371, 19.612], [10.163, 0.139, 21.756], [4.937, 3.76, 19.05], [6.664, 6.822, 23.283], [10.166, 6.825, 23.282], [4.922, 9.228, 21.271], [4.913, 3.976, 21.275], [3.165, 0.139, 21.756], [4.983, 7.575, 17.428], [8.441, 5.164, 17.741], [1.415, 1.252, 21.473], [4.94, 8.932, 19.122], [4.917, 7.973, 22.855], [8.402, 0.113, 17.789], [3.166, 9.266, 23.225], [8.416, 2.723, 22.852], [6.527, 1.04, 17.693], [10.025, 2.679, 19.022], [8.416, 3.981, 21.27], [6.67, 1.572, 23.28], [8.415, 7.973, 22.857], [10.164, 4.016, 23.227], [6.668, 0.136, 21.755], [3.16, 5.085, 19.404], [10.235, 7.901, 19.428], [10.156, 6.492, 17.986], [8.409, 9.093, 19.178], [2.703, 5.804, 15.838], [1.416, 2.725, 22.86], [6.412, 3.994, 14.425], [3.167, 5.387, 21.76], [10.161, 9.266, 23.228], [10.182, 5.139, 19.681], [1.519, 7.56, 17.584], [7.109, 3.911, 12.605], [6.86, 5.964, 12.5], [8.294, 2.863, 15.103], [1.341, 3.869, 15.581], [0.606, 0.093, 14.807], [1.544, 7.399, 15.54], [10.227, 10.381, 19.613], [5.071, 5.067, 17.546], [8.426, 7.712, 17.711], [5.255, 2.814, 15.412], [4.692, 2.403, 17.416], [3.77, 8.804, 13.784], [1.419, 10.364, 17.525], [6.878, 1.762, 15.954], [2.094, 9.01, 14.674], [6.027, 5.9, 14.267], [3.468, 2.611, 14.421]]}, "run_times": ["melt and quench of 2 cells with the learned potential PET-MAD, 64 runs (161 atoms): 2,203 to 5,291 s each on 4 vCPUs (AMD EPYC, Intel Xeon).", "r²SCAN relaxation, 128 runs (161 atoms): 107 to 1,640 s each on 16 vCPUs (AMD EPYC, Intel Xeon).", "HSE06 single point, 4 runs (161 atoms): 355 to 599 s each on 16 vCPUs (AMD EPYC)."]}